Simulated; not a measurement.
{"material": "amorphous Al₂Hf₂O₇ on 4H-SiC", "family": "amorphous insulators on GaN and silicon carbide", "design": {"channel": "4H-SiC", "host": "Hf", "guest": "Al", "share": 0.5, "nitrogen": 0}, "what": "one cell of amorphous Al₂Hf₂O₇", "formula": "Al20Hf20O70", "method": "Quenched from the melt with the learned potential PET-MAD, which also gave the vibrations, and relaxed with its cell in r²SCAN (our DFT code). The gap with vibrations is from one snapshot, so its difference from the gap at rest is noisy. A gap is at Γ. It passes over one filled level for every 20 anions, and up to as many empty ones that are spread over fewer than ten atoms. The optical permittivity is from r²SCAN in VASP.", "check_against_measurements": {"summary": "Barriers for holes were compared with 18 photoemission values from three groups, mostly of simple oxides on GaN. A change of insulator within one group's values was 0.63 eV off, against 1.03 eV for predicting no change, but among the metal oxides alone it was hardly better than predicting no change. Barriers for electrons failed the same check (1.6 eV off, no better than no change), and oxynitrides, the interface's own dipole and the other properties are unchecked.", "properties": {"barrier for holes": {"bar": "missed, with an error in a change of 0.63 eV, where 0.5 was allowed and predicting no change gives 1.03", "least_change_taken_as_resolved": "0.65 eV"}}, "failed": {"barrier for electrons": "an error in a change of 1.63 eV, against a bar of 0.50 and 1.60 for predicting no change"}}, "known_limit": "Against 12 measured cases on GaN and SiC, ten of this method's conduction edges were within about 0.8 eV, as often high as low. MgO's was about 3 eV too low, and that of an oxide of Al and Ti 1.5 eV too high. So a change in the barrier for electrons between insulators was no better than predicting none.", "caveats": ["By our own rule, a cell is partly crystallised if its cations' strongest Bragg peak is over half a perfect crystal's. Glassy ones have 0.15 to 0.4 of it, and some lie between.", "The hybrid's gaps of these glasses can miss those of real films by about 2 eV either way. Silica's is 9.9 eV against a measured 8.9 (Afanas'ev and Stesmans, 2000), and MgO's barriers on GaN are 2.3 eV for holes and 0.1 for electrons, against a measured 1.2 and 2.8 (Supardan and colleagues, 2019)."], "quench_ps": 14.1, "partly_crystallised": false, "density_g_cm3": 6.35, "optical_permittivity_zz": 3.397, "gap_ev": {"r2scan": 4.904, "hse06": 5.975, "dielectric_dependent_pbe0": 7.151, "dielectric_dependent_pbe0_with_vibrations": 6.899}, "cations": {"Al": {"anions_around": 4.55, "median_bond_angstrom": 1.807}, "Hf": {"anions_around": 6.3, "median_bond_angstrom": 2.112}}, "largest_force_left_ev_angstrom": 0.035, "structure_from_learned_potential": {"lattice_angstrom": [[11.104, 0.0, 0.0], [0.0, 11.104, 0.0], [0.0, 0.0, 11.104]], "sites_fractional": [["Al", 0.8036, 0.0852, 0.2754], ["O", 0.5436, 0.5165, 0.6985], ["O", 0.5083, 0.0862, 0.8491], ["Al", 0.7597, 0.2587, 0.68], ["O", 0.274, 0.4032, 0.3376], ["O", 0.5538, 0.6606, 0.4867], ["O", 0.6105, 0.8568, 0.0518], ["Hf", 0.3817, 0.7162, 0.4901], ["O", 0.6642, 0.7559, 0.2496], ["O", 0.1622, 0.3473, 0.5446], ["O", 0.4735, 0.36, 0.8904], ["O", 0.0439, 0.3158, 0.2139], ["O", 0.7717, 0.0911, 0.4333], ["O", 0.5077, 0.265, 0.3025], ["Hf", 0.2378, 0.9354, 0.6147], ["Al", 0.8737, 0.0213, 0.9708], ["Hf", 0.1618, 0.4994, 0.4354], ["O", 0.6373, 0.7748, 0.7853], ["Al", 0.3905, 0.3559, 0.2422], ["Hf", 0.34, 0.2788, 0.0049], ["O", 0.3737, 0.0288, 0.6833], ["Al", 0.6924, 0.7278, 0.0981], ["Al", 0.5153, 0.113, 0.6817], ["O", 0.7939, 0.2704, 0.8325], ["Hf", 0.2039, 0.6062, 0.7093], ["O", 0.1123, 0.8339, 0.2219], ["O", 0.7337, 0.5424, 0.3882], ["O", 0.0525, 0.5621, 0.6254], ["O", 0.5281, 0.3781, 0.4982], ["Hf", 0.987, 0.7351, 0.9563], ["Hf", 0.5587, 0.9089, 0.2338], ["O", 0.1871, 0.6959, 0.8683], ["O", 0.2983, 0.4749, 0.7631], ["O", 0.7963, 0.4024, 0.6124], ["Al", 0.9467, 0.2653, 0.8597], ["Al", 0.785, 0.5205, 0.0054], ["O", 0.5235, 0.2094, 0.0653], ["Hf", 0.9837, 0.3116, 0.5615], ["O", 0.6022, 0.8929, 0.4121], ["O", 0.609, 0.2435, 0.7161], ["O", 0.9381, 0.7167, 0.7784], ["Hf", 0.6279, 0.2341, 0.911], ["Al", 0.9082, 0.2609, 0.1446], ["O", 0.9807, 0.906, 0.0321], ["O", 0.5422, 0.1152, 0.5201], ["Al", 0.4673, 0.237, 0.4578], ["Al", 0.1765, 0.6882, 0.2029], ["Hf", 0.3466, 0.7222, 0.949], ["Hf", 0.8105, 0.8267, 0.7044], ["O", 0.9587, 0.312, 0.0055], ["Al", 0.0163, 0.9627, 0.1842], ["O", 0.2666, 0.7164, 0.3481], ["O", 0.2804, 0.1416, 0.9189], ["Hf", 0.8965, 0.5441, 0.3094], ["Hf", 0.7253, 0.7397, 0.4245], ["Al", 0.2516, 0.2241, 0.5935], ["O", 0.7709, 0.2456, 0.2263], ["Hf", 0.2393, 0.9135, 0.325], ["O", 0.8869, 0.7124, 0.3493], ["O", 0.389, 0.2636, 0.6595], ["O", 0.0845, 0.6435, 0.0735], ["O", 0.4135, 0.883, 0.9022], ["O", 0.7414, 0.5506, 0.8444], ["O", 0.4844, 0.6071, 0.9131], ["O", 0.4316, 0.4366, 0.118], ["O", 0.8328, 0.6964, 0.036], ["O", 0.1407, 0.1249, 0.6512], ["O", 0.31, 0.7061, 0.1139], ["O", 0.9676, 0.946, 0.6697], ["O", 0.6468, 0.9922, 0.6805], ["O", 0.9766, 0.1083, 0.8728], ["O", 0.6532, 0.0569, 0.2215], ["Hf", 0.6162, 0.9367, 0.8821], ["O", 0.0935, 0.5618, 0.2737], ["O", 0.6787, 0.3846, 0.0047], ["Hf", 0.8959, 0.5381, 0.7354], ["Hf", 0.9415, 0.0235, 0.4962], ["O", 0.9931, 0.3608, 0.7419], ["O", 0.6444, 0.584, 0.0732], ["O", 0.9081, 0.0956, 0.1261], ["O", 0.3526, 0.8951, 0.4749], ["O", 0.023, 0.1816, 0.4309], ["O", 0.7975, 0.8829, 0.5279], ["O", 0.1429, 0.0559, 0.241], ["O", 0.8089, 0.9067, 0.8694], ["O", 0.2049, 0.3974, 1.0], ["O", 0.9163, 0.9734, 0.3117], ["O", 0.7753, 0.6533, 0.6145], ["Al", 0.4338, 0.3994, 0.7367], ["Al", 0.6122, 0.2116, 0.195], ["O", 0.1213, 0.9475, 0.4719], ["O", 0.2976, 0.2402, 0.1788], ["O", 0.2917, 0.762, 0.6499], ["O", 0.8775, 0.1718, 0.6178], ["Al", 0.5398, 0.4787, 0.0133], ["O", 0.1888, 0.9475, 0.7975], ["Al", 0.6612, 0.0037, 0.5138], ["Al", 0.3403, 0.0171, 0.8457], ["Hf", 0.1677, 0.219, 0.3087], ["Al", 0.6046, 0.6212, 0.8032], ["O", 0.3888, 0.9414, 0.232], ["O", 0.307, 0.184, 0.4452], ["O", 0.9774, 0.4404, 0.4341], ["O", 0.7184, 0.0804, 0.9633], ["Al", 0.0621, 0.037, 0.763], ["O", 0.8729, 0.4779, 0.1428], ["O", 0.9545, 0.5304, 0.9195], ["Hf", 0.6417, 0.4987, 0.5398], ["Hf", 0.0587, 0.4598, 0.0682], ["O", 0.2904, 0.5682, 0.5392]]}, "structure_after_r2scan": {"lattice_angstrom": [[10.794, 0.019, 0.019], [0.019, 11.18, 0.04], [0.019, 0.04, 11.332]], "sites_fractional": [["Al", 0.8024, 0.0849, 0.2789], ["O", 0.5475, 0.511, 0.6999], ["O", 0.5049, 0.0867, 0.849], ["Al", 0.7588, 0.2589, 0.683], ["O", 0.274, 0.3996, 0.3406], ["O", 0.5581, 0.6627, 0.4916], ["O", 0.6088, 0.8559, 0.0497], ["Hf", 0.3855, 0.7277, 0.4889], ["O", 0.6655, 0.7552, 0.2456], ["O", 0.164, 0.346, 0.5485], ["O", 0.4696, 0.3573, 0.8926], ["O", 0.0443, 0.3181, 0.2108], ["O", 0.7662, 0.0865, 0.4327], ["O", 0.5099, 0.2662, 0.3002], ["Hf", 0.2318, 0.9371, 0.615], ["Al", 0.8761, 0.0174, 0.9696], ["Hf", 0.1636, 0.4967, 0.4423], ["O", 0.6372, 0.7717, 0.787], ["Al", 0.3887, 0.3568, 0.2405], ["Hf", 0.3385, 0.2692, 0.0083], ["O", 0.3676, 0.0322, 0.6846], ["Al", 0.6897, 0.7255, 0.0959], ["Al", 0.5109, 0.1162, 0.6827], ["O", 0.7943, 0.2716, 0.8319], ["Hf", 0.2038, 0.6131, 0.7069], ["O", 0.1167, 0.8381, 0.222], ["O", 0.7373, 0.5453, 0.3924], ["O", 0.0523, 0.5601, 0.6241], ["O", 0.5301, 0.3758, 0.4979], ["Hf", 0.9938, 0.7326, 0.9564], ["Hf", 0.5577, 0.9096, 0.2279], ["O", 0.1875, 0.6947, 0.87], ["O", 0.3, 0.4826, 0.756], ["O", 0.7973, 0.3998, 0.6133], ["Al", 0.9505, 0.2659, 0.8611], ["Al", 0.7842, 0.521, 0.0083], ["O", 0.5228, 0.2066, 0.0649], ["Hf", 0.9816, 0.3099, 0.5622], ["O", 0.5966, 0.8927, 0.4056], ["O", 0.6058, 0.2436, 0.7201], ["O", 0.9441, 0.7143, 0.7805], ["Hf", 0.6279, 0.2329, 0.911], ["Al", 0.9121, 0.2542, 0.141], ["O", 0.9818, 0.902, 0.0334], ["O", 0.5403, 0.1174, 0.5234], ["Al", 0.4711, 0.2372, 0.4519], ["Al", 0.1831, 0.6936, 0.2059], ["Hf", 0.3503, 0.7223, 0.9486], ["Hf", 0.8112, 0.8208, 0.7042], ["O", 0.9546, 0.3124, 0.0046], ["Al", 0.0166, 0.9633, 0.1828], ["O", 0.2863, 0.7321, 0.3405], ["O", 0.2733, 0.1346, 0.9254], ["Hf", 0.9028, 0.5455, 0.3084], ["Hf", 0.7249, 0.7409, 0.4165], ["Al", 0.2525, 0.2212, 0.5946], ["O", 0.774, 0.2428, 0.226], ["Hf", 0.241, 0.9205, 0.3273], ["O", 0.8914, 0.7128, 0.3492], ["O", 0.3851, 0.2624, 0.6689], ["O", 0.0875, 0.6415, 0.0811], ["O", 0.4131, 0.8826, 0.8973], ["O", 0.7431, 0.5468, 0.8498], ["O", 0.4844, 0.6025, 0.9102], ["O", 0.4286, 0.4341, 0.1171], ["O", 0.8317, 0.6942, 0.0295], ["O", 0.1331, 0.1259, 0.6485], ["O", 0.3167, 0.7101, 0.1108], ["O", 0.9672, 0.9441, 0.6656], ["O", 0.6392, 0.9888, 0.6794], ["O", 0.9758, 0.1088, 0.8726], ["O", 0.6527, 0.0567, 0.2187], ["Hf", 0.6149, 0.9362, 0.8788], ["O", 0.1014, 0.5754, 0.2903], ["O", 0.6793, 0.3823, 0.0064], ["Hf", 0.8975, 0.5364, 0.7377], ["Hf", 0.9385, 0.0228, 0.4955], ["O", 0.9956, 0.3571, 0.7418], ["O", 0.64, 0.5823, 0.0754], ["O", 0.9123, 0.0925, 0.1225], ["O", 0.3522, 0.905, 0.4787], ["O", 0.0181, 0.1829, 0.4307], ["O", 0.7915, 0.8771, 0.5294], ["O", 0.1408, 0.0598, 0.2443], ["O", 0.8125, 0.9063, 0.8643], ["O", 0.2065, 0.3926, 0.9932], ["O", 0.915, 0.9731, 0.3106], ["O", 0.7769, 0.6453, 0.6273], ["Al", 0.4337, 0.3963, 0.7405], ["Al", 0.6124, 0.2111, 0.192], ["O", 0.1172, 0.9493, 0.4707], ["O", 0.2955, 0.2406, 0.1807], ["O", 0.2912, 0.7675, 0.6485], ["O", 0.8729, 0.1691, 0.6175], ["Al", 0.5372, 0.4763, 0.0126], ["O", 0.183, 0.948, 0.7963], ["Al", 0.6537, 0.9987, 0.5145], ["Al", 0.3345, 0.0166, 0.8447], ["Hf", 0.1649, 0.2212, 0.3111], ["Al", 0.6068, 0.6176, 0.8012], ["O", 0.3886, 0.9574, 0.2308], ["O", 0.3073, 0.1848, 0.4475], ["O", 0.9772, 0.4364, 0.433], ["O", 0.7185, 0.0773, 0.9615], ["Al", 0.0548, 0.0383, 0.7599], ["O", 0.8753, 0.4857, 0.1433], ["O", 0.9632, 0.5306, 0.9192], ["Hf", 0.6433, 0.4984, 0.5409], ["Hf", 0.0601, 0.4597, 0.062], ["O", 0.2891, 0.581, 0.5349]]}, "run_times": ["r²SCAN and HSE06 on the channel's crystal in our DFT code (8 atoms): 8 s on 16 vCPUs (Intel Xeon).", "melt, quench and vibrations of the glass with PET-MAD, 6 runs (110 atoms): 1,183 to 3,055 s each on 4 vCPUs (AMD EPYC, Intel Xeon).", "r²SCAN relaxation of the glass in our DFT code, 6 runs (110 atoms): 103 to 421 s each on 16 vCPUs (AMD EPYC, Intel Xeon).", "levels of the glass in our DFT code, once with HSE06 and twice with dielectric-dependent PBE0, 6 runs (110 atoms): 289 to 497 s each on 16 vCPUs (AMD EPYC).", "melt and quench of the insulator on the channel with PET-MAD, 10 runs (279 atoms): 923 to 3,108 s each on 16 vCPUs (AMD EPYC, Intel Xeon).", "r²SCAN relaxation of the stack in our DFT code, 10 runs (375 atoms): 205 to 587 s each on 16 vCPUs (AMD EPYC, Intel Xeon)."]}